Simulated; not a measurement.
{"formula": "RbSiH5", "space_group": "Ima2", "property": "refractive index and optical absorption", "method": {"name": "r²SCAN by independent particles, moved to HSE06's gap, without excitons, local fields, phonons or spin–orbit coupling", "program": "dft", "known_error": "In our tests on 54 crystals with direct gaps over 1.2 eV, it missed the refractive index measured below the gap by 3% on average, while Abbe numbers were about a quarter too high, and absorption near the edge was often only half the measured."}, "notes": ["The onsets share the error of HSE06's gap. In our tests on 150 semiconductors to which it gave 1 to 4 eV, HSE06 missed the measured gap by 0.3 eV on average, and was up to about 1 eV too narrow in ionic ones.", "Coordinates of k are in the reciprocal axes of the conventional cell.", "The remaining notes are on the crystal's structure and ground state.", "The gap in r²SCAN is typically 20 to 30% too narrow, by our tests."], "values": {"refractive_index_at_long_wavelengths": 1.76, "electronic_permittivity": 3.09, "refractive_index_at_589_nm": 1.81, "refractive_index_at_589_nm_by_polarisation": {"along a": 1.75, "along b": 1.8, "along c": 1.87}, "birefringence_at_long_wavelengths": 0.105, "birefringence_at_589_nm": 0.128, "abbe_number": 20, "onset_of_direct_absorption_at_1_per_μm_eV": 3.72, "onset_above_band_gap_eV": 0.4, "onset_of_direct_absorption_at_10_per_μm_eV": 4.46, "direct_absorption_at_589_nm_per_μm": 0, "efficiency_of_an_ideal_solar_cell_0.5_μm_thick_by_direct_absorption_percent": 0.4}, "structure": {"cell": {"a": 9.576, "b": 7.783, "c": 5.07}, "sites": [["Rb", "4a", 0, 0, 0], ["Si", "4b", 0.25, 0.0985, 0.4921], ["H", "4b", 0.25, 0.2276, 0.2063], ["H", "4b", 0.25, 0.5159, 0.2398], ["H", "4b", 0.25, 0.5536, 0.795], ["H", "8c", 0.0897, 0.1297, 0.4867]], "relaxed_in": "r²SCAN", "starting_structure": "a calculated one from the Alexandria database"}, "ground_state": {"method": "r²SCAN", "program": "dft", "energy_above_hull_meV_per_atom": 38, "magnetic_order": "none"}, "notes_on_the_results": {"notes": ["Every transition is moved up by 0.62 eV, which makes the least direct gap 3.70 eV, as in HSE06. The band gap in HSE06 is 3.32 eV, and without phonons nothing is absorbed between the two.", "The transition across r²SCAN's least direct gap, at the zone-boundary point k = (1, 0, 0), is allowed: its Kane energy 2|p|²/m is 2.20 eV, as a mean over polarisations (0.00 along a, 4.1 along b and 2.5 along c). That is summed over the 2 transitions within about 0.03 eV of the lowest.", "Some polarisation reaches 1 per μm at 3.71 eV, and at 4.23 eV all of them do, a spread of 0.52 eV. By axis, it is first reached at 4.23 eV along a, 3.71 eV along b and 3.71 eV along c.", "Up to 11 eV, the mean ε₂, smoothed by 0.1 eV, has peaks of 2.1 at 5.0 eV, 3.5 at 7.6 eV and 3.2 at 9.5 eV."]}, "run_times": {"this_property": ["HSE06 single point with band energies (14 atoms, 45 k-points, bands at 7 k-points): 15 s on 16 vCPUs (Intel Xeon).", "r²SCAN single point with independent-particle optics (14 atoms, 96 k-points, 48-point k-mesh for the optics, 60 bands, k·p interpolation between the k-points): 34 s on 4 vCPUs (Intel Xeon).", "r²SCAN single point with independent-particle optics (14 atoms, 96 k-points, 1 k-point for the optics, 23 empty bands): 12 s on 4 vCPUs (Intel Xeon).", "Together these used 7.1 vCPU-minutes."]}}